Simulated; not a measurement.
{"formula": "CaGaAs", "space_group": "Cmcm", "property": "electric field gradients and quadrupole couplings", "method": {"name": "r²SCAN", "program": "dft", "known_error": "In our tests on 74 crystals, 83 quadrupole couplings of various elements lay typically 10% from the measured ones, and within 25% four times in five, though small ones can be far off."}, "notes": ["The gradients are for atoms at rest. Vzz is the tensor's principal value of largest size. A coupling is the size of eQVzz/h, for the isotope's tabulated quadrupole moment Q (Stone, IAEA, INDC(NDS)-0833, 2021)."], "caution": "Some of these results are doubtful; see the notes after them.", "structure": {"cell": {"a": 3.891, "b": 15.917, "c": 4.558}, "sites": [["Ca", "4c", 0, 0.1677, 0.25], ["Ga", "4c", 0, 0.9642, 0.25], ["As", "4c", 0, 0.3574, 0.25]], "relaxed_in": "r²SCAN", "starting_structure": "a guess, made by putting other elements into another crystal's structure, and relaxing or resizing it with learned potentials"}, "values": {"sites": {"Ca": {"Vzz_1e21_V_per_m2": 0.92, "asymmetry": 0.33, "isotope": "43Ca", "quadrupole_coupling_size_MHz": 0.904, "highest_NQR_line_MHz": 0.192}, "Ga": {"Vzz_1e21_V_per_m2": 8.18, "asymmetry": 0.89, "isotope": "69Ga", "quadrupole_coupling_size_MHz": 33.8, "highest_NQR_line_MHz": 19.0}, "As": {"Vzz_1e21_V_per_m2": -12.1, "asymmetry": 0.21, "Vzz_axis": "along c", "isotope": "75As", "quadrupole_coupling_size_MHz": 90.9, "highest_NQR_line_MHz": 45.8}}}, "ground_state": {"method": "r²SCAN", "program": "dft", "energy_above_hull_meV_per_atom": 0, "magnetic_order": "none"}, "notes_on_the_results": {"notes": ["By Löwdin's projections, As's p orbital along the axis of Vzz holds 1.50 electrons, and the two across it 1.25 each on average. These counts move charge from anions to cations, so they compare only between sites with like neighbours, and to about 0.03 electron. In our tests such counts followed large changes of a gradient, but not always those of about 10%.", "At Ca and Ga, a coarser mesh of k-points may change the gradient by up to a quarter, or by 0.04 × 10²¹ V/m² where it is small.", "Where the asymmetry is near 1, Vzz's sign and axis say little.", "The remaining notes are on the crystal's structure and ground state.", "An estimate puts this formula's other structure higher. It rests on a stored DFT result in the DFT code's r²SCAN+rVV10, shifted by a fit to the scale of the DFT code's r²SCAN. Only the shift depends on a structure that a learned potential relaxed."]}, "run_times": {"this_property": ["r²SCAN single point with electric field gradients (6 atoms, 2,646 k-points): 18 s on 16 vCPUs (AMD EPYC).", "r²SCAN single point with electric field gradients (6 atoms, 1,280 k-points): 28 s on 4 vCPUs (AMD EPYC).", "r²SCAN single point (6 atoms, 640 k-points): 26 s on 4 vCPUs (AMD EPYC).", "Together these used 8.4 vCPU-minutes."]}}